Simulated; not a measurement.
{"formula": "Sc6InAs2Se3", "space_group": "C2/m", "property": "electric field gradients and quadrupole couplings", "method": {"name": "r²SCAN", "program": "dft", "known_error": "In our tests on 74 crystals, 83 quadrupole couplings of various elements lay typically 10% from the measured ones, and within 25% four times in five, though small ones can be far off."}, "notes": ["The gradients are for atoms at rest. Vzz is the tensor's principal value of largest size. A coupling is the size of eQVzz/h, for the isotope's tabulated quadrupole moment Q (Stone, IAEA, INDC(NDS)-0833, 2021). A site's number counts its element's sites in the structure's order.", "Spin–orbit coupling is left out, which can move the gradients at and beside In. In our tests it moved some heavy elements' by next to nothing, and Bi's in Bi₂Se₃ by over half."], "caution": "Some of these results are doubtful; see the notes after them.", "values": {"sites": {"Sc1": {"Vzz_1e21_V_per_m2": -1.6, "asymmetry": 0.09, "isotope": "45Sc", "quadrupole_coupling_size_MHz": 8.49, "highest_NQR_line_MHz": 1.82}, "Sc2": {"Vzz_1e21_V_per_m2": 0.28, "asymmetry": 0.26, "isotope": "45Sc", "quadrupole_coupling_size_MHz": 1.49, "highest_NQR_line_MHz": 0.318}, "Sc3": {"Vzz_1e21_V_per_m2": 1.53, "asymmetry": 0.03, "isotope": "45Sc", "quadrupole_coupling_size_MHz": 8.16, "highest_NQR_line_MHz": 1.75}, "In": {"Vzz_1e21_V_per_m2": 11.4, "asymmetry": 0.41, "isotope": "115In", "quadrupole_coupling_size_MHz": 213, "highest_NQR_line_MHz": 35.0}, "As": {"Vzz_1e21_V_per_m2": 0.76, "asymmetry": 0.87, "Vzz_axis": "along c", "isotope": "75As", "quadrupole_coupling_size_MHz": 5.68, "highest_NQR_line_MHz": 3.18}, "Se1": {"Vzz_1e21_V_per_m2": 3.23, "asymmetry": 0.94}, "Se2": {"Vzz_1e21_V_per_m2": 1.74, "asymmetry": 0.38}}}, "structure": {"cell": {"a": 17.155, "b": 3.849, "c": 7.959, "beta": 103.79}, "sites": [["Sc", "4i", 0.1697, 0, 0.0944], ["Sc", "4i", 0.1722, 0, 0.5751], ["Sc", "4i", 0.4979, 0, 0.7372], ["In", "2a", 0, 0, 0], ["As", "4i", 0.3333, 0, 0.6657], ["Se", "2c", 0, 0, 0.5], ["Se", "4i", 0.3329, 0, 0.1696]], "relaxed_in": "r²SCAN", "starting_structure": "a calculated one from the Alexandria database"}, "ground_state": {"method": "r²SCAN", "program": "dft", "energy_above_hull_meV_per_atom": 71, "magnetic_order": "none"}, "notes_on_the_results": {"notes": ["By Löwdin's projections, As's p orbital along the axis of Vzz holds 1.39 electrons, and the two across it 1.38 each on average. These counts move charge from anions to cations, so they compare only between sites with like neighbours, and to about 0.03 electron. In our tests an imbalance of under 0.2 electron followed the gradient poorly.", "At Sc1, Sc2, Sc3, In, Se1 and Se2, a coarser mesh of k-points may change the gradient by up to a quarter, or by 0.04 × 10²¹ V/m² where it is small.", "Where the asymmetry is near 1, Vzz's sign and axis say little."]}, "run_times": {"this_property": ["r²SCAN single point with electric field gradients, 2 runs (12 atoms): 21 s (405 k-points) and 27 s (756 k-points) on 16 vCPUs.", "r²SCAN single point (12 atoms, 405 k-points): 33 s on 16 vCPUs (Intel Xeon).", "Together these used 22 vCPU-minutes."]}}